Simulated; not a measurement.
{"material": "amorphous Ge₀.₈Ta₀.₂O₂.₁ on 4H-SiC", "family": "amorphous insulators on GaN and silicon carbide", "design": {"channel": "4H-SiC", "host": "Ge", "guest": "Ta", "share": 0.2, "nitrogen": 0}, "what": "one periodic stack of amorphous Ge₀.₈Ta₀.₂O₂.₁ and 4H-SiC(0001), with two interfaces", "formula": "Ta6C120Ge24H24O75Si120", "method": "Quenched from the melt with the learned potential PET-MAD, and partly relaxed in r²SCAN with the channel's inner planes held. The barriers use this stack's line-up, HSE06 edges for the channel, and dielectric-dependent PBE0 edges for the vibrating glass. The channel is two mirrored halves, whose backs are capped with hydrogen and face each other across a gap.", "check_against_measurements": {"summary": "Barriers for holes were compared with 18 photoemission values from three groups, mostly of simple oxides on GaN. A change of insulator within one group's values was 0.63 eV off, against 1.03 eV for predicting no change, but among the metal oxides alone it was hardly better than predicting no change. Barriers for electrons failed the same check (1.6 eV off, no better than no change), and oxynitrides, the interface's own dipole and the other properties are unchecked.", "properties": {"barrier for holes": {"bar": "missed, with an error in a change of 0.63 eV, where 0.5 was allowed and predicting no change gives 1.03", "least_change_taken_as_resolved": "0.65 eV"}}, "failed": {"barrier for electrons": "an error in a change of 1.63 eV, against a bar of 0.50 and 1.60 for predicting no change"}}, "known_limit": "Against 12 measured cases on GaN and SiC, ten of this method's conduction edges were within about 0.8 eV, as often high as low. MgO's was about 3 eV too low, and that of an oxide of Al and Ti 1.5 eV too high. So a change in the barrier for electrons between insulators was no better than predicting none.", "caveats": ["By our own rule, a cell is partly crystallised if its cations' strongest Bragg peak is over half a perfect crystal's. Glassy ones have 0.15 to 0.4 of it, and some lie between.", "The hybrid's gaps of these glasses can miss those of real films by about 2 eV either way. Silica's is 9.9 eV against a measured 8.9 (Afanas'ev and Stesmans, 2000), and MgO's barriers on GaN are 2.3 eV for holes and 0.1 for electrons, against a measured 1.2 and 2.8 (Supardan and colleagues, 2019)."], "quench_ps": 13.8, "partly_crystallised": false, "strongest_bragg_peak_of_the_cations": 0.271, "barriers_ev": {"electrons": 0.923, "holes": 2.683}, "r2scan_gap_at_one_k_point_ev": 2.03, "largest_force_left_ev_angstrom": 0.07, "structure_from_learned_potential": {"lattice_angstrom": [[9.228, 5.328, 0.0], [-9.228, 5.328, 0.0], [0.0, 0.0, 44.86]], "sites_fractional": [["Si", 0.9991, 0.5016, 0.6098], ["Si", 0.1672, 0.8407, 0.6116], ["Si", 0.0026, 0.0058, 0.6088], ["Si", 0.1737, 0.3386, 0.6103], ["Si", 0.3347, 0.6663, 0.6126], ["Si", 0.3339, 0.1687, 0.6082], ["Si", 0.5042, 0.4982, 0.6113], ["Si", 0.6712, 0.8401, 0.613], ["Si", 0.499, 0.0048, 0.6117], ["Si", 0.6702, 0.3364, 0.6084], ["Si", 0.8367, 0.6694, 0.6092], ["Si", 0.8408, 0.1751, 0.6114], ["C", 0.1688, 0.6715, 0.5987], ["C", 0.3337, 0.0016, 0.596], ["C", 0.1689, 0.1715, 0.5954], ["C", 0.3398, 0.504, 0.5972], ["C", 0.5011, 0.836, 0.5991], ["C", 0.502, 0.3344, 0.5958], ["C", 0.6677, 0.6701, 0.5982], ["C", 0.8347, 0.0051, 0.5974], ["C", 0.67, 0.168, 0.5973], ["C", 0.8352, 0.5029, 0.5951], ["C", 0.0015, 0.8372, 0.5961], ["C", 0.0055, 0.3379, 0.5965], ["Si", 0.1673, 0.6679, 0.5555], ["Si", 0.3332, 0.9997, 0.5544], ["Si", 0.1668, 0.1676, 0.554], ["Si", 0.3347, 0.5009, 0.5549], ["Si", 0.5001, 0.8335, 0.5558], ["Si", 0.5001, 0.3337, 0.5541], ["Si", 0.6663, 0.6674, 0.5552], ["Si", 0.833, 0.0008, 0.555], ["Si", 0.6672, 0.1663, 0.5549], ["Si", 0.8338, 0.5005, 0.5539], ["Si", 0.0005, 0.8338, 0.5544], ["Si", 0.0008, 0.3337, 0.5546], ["C", 0.1667, 0.5, 0.5408], ["C", 0.3333, 0.8333, 0.5408], ["C", 0.1667, 1.0, 0.5408], ["C", 0.3333, 0.3333, 0.5408], ["C", 0.5, 0.6667, 0.5408], ["C", 0.5, 0.1667, 0.5408], ["C", 0.6667, 0.5, 0.5408], ["C", 0.8333, 0.8333, 0.5408], ["C", 0.6667, 1.0, 0.5408], ["C", 0.8333, 0.3333, 0.5408], ["C", 0.0, 0.6667, 0.5408], ["C", 0.0, 0.1667, 0.5408], ["Si", 0.1667, 0.5, 0.4986], ["Si", 0.3333, 0.8333, 0.4986], ["Si", 0.1667, 1.0, 0.4986], ["Si", 0.3333, 0.3333, 0.4986], ["Si", 0.5, 0.6667, 0.4986], ["Si", 0.5, 0.1667, 0.4986], ["Si", 0.6667, 0.5, 0.4986], ["Si", 0.8333, 0.8333, 0.4986], ["Si", 0.6667, 1.0, 0.4986], ["Si", 0.8333, 0.3333, 0.4986], ["Si", 0.0, 0.6667, 0.4986], ["Si", 0.0, 0.1667, 0.4986], ["C", 0.1667, 0.6667, 0.4846], ["C", 0.3333, 0.0, 0.4846], ["C", 0.1667, 0.1667, 0.4846], ["C", 0.3333, 0.5, 0.4846], ["C", 0.5, 0.8333, 0.4846], ["C", 0.5, 0.3333, 0.4846], ["C", 0.6667, 0.6667, 0.4846], ["C", 0.8333, 0.0, 0.4846], ["C", 0.6667, 0.1667, 0.4846], ["C", 0.8333, 0.5, 0.4846], ["C", 0.0, 0.8333, 0.4846], ["C", 0.0, 0.3333, 0.4846], ["Si", 0.1667, 0.6667, 0.4425], ["Si", 0.3333, 0.0, 0.4425], ["Si", 0.1667, 0.1667, 0.4425], ["Si", 0.3333, 0.5, 0.4425], ["Si", 0.5, 0.8333, 0.4425], ["Si", 0.5, 0.3333, 0.4425], ["Si", 0.6667, 0.6667, 0.4425], ["Si", 0.8333, 0.0, 0.4425], ["Si", 0.6667, 0.1667, 0.4425], ["Si", 0.8333, 0.5, 0.4425], ["Si", 0.0, 0.8333, 0.4425], ["Si", 0.0, 0.3333, 0.4425], ["C", 1.0, 0.5, 0.4286], ["C", 0.1667, 0.8333, 0.4286], ["C", 0.0, 0.0, 0.4286], ["C", 0.1667, 0.3333, 0.4286], ["C", 0.3333, 0.6667, 0.4286], ["C", 0.3333, 0.1667, 0.4286], ["C", 0.5, 0.5, 0.4286], ["C", 0.6667, 0.8333, 0.4286], ["C", 0.5, 1.0, 0.4286], ["C", 0.6667, 0.3333, 0.4286], ["C", 0.8333, 0.6667, 0.4286], ["C", 0.8333, 0.1667, 0.4286], ["Si", 1.0, 0.5, 0.3864], ["Si", 0.1667, 0.8333, 0.3864], ["Si", 0.0, 0.0, 0.3864], ["Si", 0.1667, 0.3333, 0.3864], ["Si", 0.3333, 0.6667, 0.3864], ["Si", 0.3333, 0.1667, 0.3864], ["Si", 0.5, 0.5, 0.3864], ["Si", 0.6667, 0.8333, 0.3864], ["Si", 0.5, 1.0, 0.3864], ["Si", 0.6667, 0.3333, 0.3864], ["Si", 0.8333, 0.6667, 0.3864], ["Si", 0.8333, 0.1667, 0.3864], ["C", 0.1667, 0.6667, 0.3723], ["C", 0.3333, 0.0, 0.3723], ["C", 0.1667, 0.1667, 0.3723], ["C", 0.3333, 0.5, 0.3723], ["C", 0.5, 0.8333, 0.3723], ["C", 0.5, 0.3333, 0.3723], ["C", 0.6667, 0.6667, 0.3723], ["C", 0.8333, 0.0, 0.3723], ["C", 0.6667, 0.1667, 0.3723], ["C", 0.8333, 0.5, 0.3723], ["C", 0.0, 0.8333, 0.3723], ["C", 0.0, 0.3333, 0.3723], ["H", 0.1667, 0.6667, 0.3485], ["H", 0.3333, 0.0, 0.3485], ["H", 0.1667, 0.1667, 0.3485], ["H", 0.3333, 0.5, 0.3485], ["H", 0.5, 0.8333, 0.3485], ["H", 0.5, 0.3333, 0.3485], ["H", 0.6667, 0.6667, 0.3485], ["H", 0.8333, 0.0, 0.3485], ["H", 0.6667, 0.1667, 0.3485], ["H", 0.8333, 0.5, 0.3485], ["H", 0.0, 0.8333, 0.3485], ["H", 0.0, 0.3333, 0.3485], ["Si", 0.0059, 0.5012, 0.0005], ["Si", 0.1607, 0.8268, 0.997], ["Si", 0.9984, 0.0012, 0.0017], ["Si", 0.1679, 0.3326, 0.0036], ["Si", 0.3323, 0.6666, 0.001], ["Si", 0.3314, 0.1647, 0.9967], ["Si", 0.4983, 0.5012, 0.9971], ["Si", 0.6694, 0.835, 0.0006], ["Si", 0.5067, 0.002, 0.9983], ["Si", 0.6658, 0.3304, 0.9984], ["Si", 0.834, 0.6704, 0.9988], ["Si", 0.8364, 0.1669, 0.0017], ["C", 0.1669, 0.6687, 0.0147], ["C", 0.3324, 0.997, 0.0106], ["C", 0.1684, 0.1654, 0.0143], ["C", 0.3353, 0.5007, 0.0146], ["C", 0.5011, 0.834, 0.0133], ["C", 0.4987, 0.3329, 0.0117], ["C", 0.6661, 0.665, 0.0131], ["C", 0.8332, 0.0002, 0.0158], ["C", 0.6688, 0.168, 0.0142], ["C", 0.8346, 0.501, 0.0116], ["C", 0.0004, 0.8337, 0.0136], ["C", 0.0013, 0.3343, 0.0156], ["Si", 0.1667, 0.6676, 0.0562], ["Si", 0.3329, 0.9993, 0.0546], ["Si", 0.1676, 0.1662, 0.0563], ["Si", 0.3344, 0.5004, 0.0564], ["Si", 0.5002, 0.8339, 0.0558], ["Si", 0.4994, 0.3332, 0.0548], ["Si", 0.6664, 0.6658, 0.0556], ["Si", 0.833, 0.9998, 0.0569], ["Si", 0.6666, 0.1668, 0.056], ["Si", 0.8333, 0.5002, 0.0552], ["Si", 0.0003, 0.8331, 0.0558], ["Si", 0.0, 0.3338, 0.057], ["C", 0.1667, 0.5, 0.07], ["C", 0.3333, 0.8333, 0.07], ["C", 0.1667, 1.0, 0.07], ["C", 0.3333, 0.3333, 0.07], ["C", 0.5, 0.6667, 0.07], ["C", 0.5, 0.1667, 0.07], ["C", 0.6667, 0.5, 0.07], ["C", 0.8333, 0.8333, 0.07], ["C", 0.6667, 1.0, 0.07], ["C", 0.8333, 0.3333, 0.07], ["C", 0.0, 0.6667, 0.07], ["C", 0.0, 0.1667, 0.07], ["Si", 0.1667, 0.5, 0.1123], ["Si", 0.3333, 0.8333, 0.1123], ["Si", 0.1667, 1.0, 0.1123], ["Si", 0.3333, 0.3333, 0.1123], ["Si", 0.5, 0.6667, 0.1123], ["Si", 0.5, 0.1667, 0.1123], ["Si", 0.6667, 0.5, 0.1123], ["Si", 0.8333, 0.8333, 0.1123], ["Si", 0.6667, 1.0, 0.1123], ["Si", 0.8333, 0.3333, 0.1123], ["Si", 0.0, 0.6667, 0.1123], ["Si", 0.0, 0.1667, 0.1123], ["C", 0.1667, 0.6667, 0.1263], ["C", 0.3333, 0.0, 0.1263], ["C", 0.1667, 0.1667, 0.1263], ["C", 0.3333, 0.5, 0.1263], ["C", 0.5, 0.8333, 0.1263], ["C", 0.5, 0.3333, 0.1263], ["C", 0.6667, 0.6667, 0.1263], ["C", 0.8333, 0.0, 0.1263], ["C", 0.6667, 0.1667, 0.1263], ["C", 0.8333, 0.5, 0.1263], ["C", 0.0, 0.8333, 0.1263], ["C", 0.0, 0.3333, 0.1263], ["Si", 0.1667, 0.6667, 0.1684], ["Si", 0.3333, 0.0, 0.1684], ["Si", 0.1667, 0.1667, 0.1684], ["Si", 0.3333, 0.5, 0.1684], ["Si", 0.5, 0.8333, 0.1684], ["Si", 0.5, 0.3333, 0.1684], ["Si", 0.6667, 0.6667, 0.1684], ["Si", 0.8333, 0.0, 0.1684], ["Si", 0.6667, 0.1667, 0.1684], ["Si", 0.8333, 0.5, 0.1684], ["Si", 0.0, 0.8333, 0.1684], ["Si", 0.0, 0.3333, 0.1684], ["C", 1.0, 0.5, 0.1823], ["C", 0.1667, 0.8333, 0.1823], ["C", 0.0, 0.0, 0.1823], ["C", 0.1667, 0.3333, 0.1823], ["C", 0.3333, 0.6667, 0.1823], ["C", 0.3333, 0.1667, 0.1823], ["C", 0.5, 0.5, 0.1823], ["C", 0.6667, 0.8333, 0.1823], ["C", 0.5, 1.0, 0.1823], ["C", 0.6667, 0.3333, 0.1823], ["C", 0.8333, 0.6667, 0.1823], ["C", 0.8333, 0.1667, 0.1823], ["Si", 1.0, 0.5, 0.2245], ["Si", 0.1667, 0.8333, 0.2245], ["Si", 0.0, 0.0, 0.2245], ["Si", 0.1667, 0.3333, 0.2245], ["Si", 0.3333, 0.6667, 0.2245], ["Si", 0.3333, 0.1667, 0.2245], ["Si", 0.5, 0.5, 0.2245], ["Si", 0.6667, 0.8333, 0.2245], ["Si", 0.5, 1.0, 0.2245], ["Si", 0.6667, 0.3333, 0.2245], ["Si", 0.8333, 0.6667, 0.2245], ["Si", 0.8333, 0.1667, 0.2245], ["C", 0.1667, 0.6667, 0.2386], ["C", 0.3333, 0.0, 0.2386], ["C", 0.1667, 0.1667, 0.2386], ["C", 0.3333, 0.5, 0.2386], ["C", 0.5, 0.8333, 0.2386], ["C", 0.5, 0.3333, 0.2386], ["C", 0.6667, 0.6667, 0.2386], ["C", 0.8333, 0.0, 0.2386], ["C", 0.6667, 0.1667, 0.2386], ["C", 0.8333, 0.5, 0.2386], ["C", 0.0, 0.8333, 0.2386], ["C", 0.0, 0.3333, 0.2386], ["H", 0.1667, 0.6667, 0.2624], ["H", 0.3333, 0.0, 0.2624], ["H", 0.1667, 0.1667, 0.2624], ["H", 0.3333, 0.5, 0.2624], ["H", 0.5, 0.8333, 0.2624], ["H", 0.5, 0.3333, 0.2624], ["H", 0.6667, 0.6667, 0.2624], ["H", 0.8333, 0.0, 0.2624], ["H", 0.6667, 0.1667, 0.2624], ["H", 0.8333, 0.5, 0.2624], ["H", 0.0, 0.8333, 0.2624], ["H", 0.0, 0.3333, 0.2624], ["Ge", 0.8997, 0.3849, 0.9083], ["O", 0.8386, 0.6588, 0.645], ["O", 0.7891, 0.9462, 0.8168], ["O", 0.3245, 0.1656, 0.6448], ["O", 0.6878, 0.4929, 0.8061], ["Ge", 0.3381, 0.4546, 0.7384], ["O", 0.1315, 0.1757, 0.9199], ["O", 0.1358, 0.8037, 0.9602], ["O", 0.1691, 0.8074, 0.8348], ["Ge", 0.5735, 0.3811, 0.6697], ["O", 0.8639, 0.0073, 0.9186], ["O", 0.1851, 0.0693, 0.6993], ["O", 0.3832, 0.526, 0.7012], ["O", 0.4829, 0.5792, 0.8738], ["Ta", 0.7593, 0.9446, 0.6885], ["O", 0.7408, 0.2192, 0.9102], ["O", 0.4135, 0.4493, 0.8059], ["O", 0.4892, 0.4395, 0.7483], ["O", 0.1785, 0.2945, 0.734], ["O", 0.8836, 0.8501, 0.6916], ["O", 0.0468, 0.0212, 0.755], ["O", 0.8102, 0.3294, 0.6993], ["O", 0.6733, 0.3393, 0.6447], ["Ge", 0.8569, 0.5191, 0.7941], ["O", 0.0297, 0.2349, 0.8055], ["O", 0.2111, 0.0308, 0.8932], ["O", 0.4604, 0.1116, 0.9147], ["O", 0.2625, 0.9322, 0.7775], ["Ta", 0.415, 0.9698, 0.7514], ["Ge", 0.9356, 0.3497, 0.6718], ["Ta", 0.9528, 0.0466, 0.7911], ["Ge", 0.3264, 0.1596, 0.9204], ["O", 0.5364, 0.0139, 0.9623], ["Ge", 0.798, 0.83, 0.9391], ["O", 0.0249, 0.3414, 0.9242], ["Ta", 0.4756, 0.5302, 0.9166], ["O", 0.4887, 0.5075, 0.9608], ["O", 0.663, 0.7053, 0.7748], ["Ge", 0.7974, 0.0034, 0.8537], ["O", 0.3183, 0.6522, 0.9651], ["Ge", 0.4837, 0.7272, 0.8582], ["O", 0.5008, 0.2266, 0.6918], ["Ge", 0.825, 0.475, 0.7199], ["O", 0.2963, 0.5266, 0.9171], ["O", 0.4806, 0.0095, 0.6475], ["Ge", 0.0376, 0.0121, 0.8983], ["O", 0.1884, 0.347, 0.6468], ["Ge", 0.6053, 0.1656, 0.9382], ["O", 0.0516, 0.9623, 0.8098], ["Ge", 0.0802, 0.116, 0.7225], ["Ge", 0.9977, 0.7049, 0.9327], ["O", 0.4316, 0.3423, 0.9083], ["O", 0.7748, 0.473, 0.7551], ["O", 0.9454, 0.5374, 0.8322], ["O", 0.1013, 0.718, 0.8984], ["Ge", 0.179, 0.4903, 0.9474], ["Ge", 0.9868, 0.1625, 0.9437], ["O", 0.0315, 0.5078, 0.9641], ["Ge", 0.2596, 0.4952, 0.6729], ["O", 0.8702, 0.5228, 0.9213], ["O", 0.9838, 0.4917, 0.6458], ["Ge", 0.5709, 0.5174, 0.7833], ["Ta", 0.131, 0.6583, 0.8621], ["O", 0.8314, 0.1832, 0.8497], ["O", 0.5061, 0.4761, 0.6484], ["O", 0.6296, 0.8931, 0.8697], ["O", 0.6983, 0.5172, 0.6954], ["O", 0.9683, 0.6368, 0.7036], ["O", 0.3226, 0.7181, 0.8701], ["O", 0.0049, 0.4419, 0.8738], ["O", 0.6651, 0.6943, 0.9166], ["O", 0.8037, 0.0106, 0.7616], ["O", 0.6613, 0.3171, 0.962], ["O", 0.3021, 0.5574, 0.7647], ["O", 0.4611, 0.7219, 0.8189], ["O", 0.0968, 0.4349, 0.6922], ["O", 0.3198, 0.1599, 0.9605], ["O", 0.6464, 0.8132, 0.7177], ["O", 0.8587, 0.1922, 0.6484], ["O", 0.9367, 0.1088, 0.7013], ["Ge", 0.5078, 0.0657, 0.6849], ["O", 0.0154, 0.0187, 0.6451], ["O", 0.9892, 0.6926, 0.7811], ["Ge", 0.6504, 0.8428, 0.7571], ["O", 0.8434, 0.6938, 0.9618], ["O", 0.4959, 0.8551, 0.7625], ["O", 0.3736, 0.9428, 0.709], ["Ge", 0.8623, 0.6875, 0.6828], ["Ge", 0.1669, 0.0249, 0.6625], ["O", 0.1606, 0.8646, 0.6483], ["O", 0.8496, 0.1707, 0.9654], ["O", 0.688, 0.8585, 0.6495], ["Ge", 0.3301, 0.5547, 0.8039], ["O", 0.8699, 0.3561, 0.7938], ["O", 0.6798, 0.8429, 0.9647], ["O", 0.5489, 0.1495, 0.7537], ["O", 0.658, 0.0475, 0.6918], ["O", 0.9598, 0.0106, 0.8641], ["Ge", 0.1133, 0.8448, 0.8012], ["O", 0.16, 0.3294, 0.9666], ["Ta", 0.9638, 0.3535, 0.8289], ["O", 0.9873, 0.0085, 0.9654], ["O", 0.9496, 0.8326, 0.9166], ["O", 0.3307, 0.6489, 0.6492], ["O", 0.1737, 0.5091, 0.8253]]}, "structure_after_r2scan": {"lattice_angstrom": [[9.228, 5.328, 0.0], [-9.228, 5.328, 0.0], [0.0, 0.0, 44.86]], "sites_fractional": [["Si", 0.9972, 0.4992, 0.6103], ["Si", 0.1657, 0.8382, 0.6118], ["Si", 0.0003, 0.0029, 0.6091], ["Si", 0.1711, 0.3351, 0.6103], ["Si", 0.3327, 0.6632, 0.6131], ["Si", 0.3322, 0.1666, 0.6086], ["Si", 0.5019, 0.496, 0.6115], ["Si", 0.6688, 0.8373, 0.6128], ["Si", 0.4974, 0.0026, 0.6118], ["Si", 0.6683, 0.3343, 0.6087], ["Si", 0.8351, 0.6673, 0.6097], ["Si", 0.8383, 0.1723, 0.6115], ["C", 0.1673, 0.6691, 0.5992], ["C", 0.3325, 1.0, 0.5962], ["C", 0.1669, 0.1686, 0.5956], ["C", 0.3376, 0.5016, 0.5973], ["C", 0.499, 0.8336, 0.5993], ["C", 0.5003, 0.3324, 0.596], ["C", 0.6663, 0.668, 0.5983], ["C", 0.833, 0.0027, 0.5975], ["C", 0.6682, 0.1663, 0.5974], ["C", 0.8338, 0.5011, 0.5955], ["C", 0.9997, 0.8347, 0.5963], ["C", 0.0035, 0.3357, 0.5967], ["Si", 0.1671, 0.6675, 0.5556], ["Si", 0.3329, 0.9994, 0.5546], ["Si", 0.1665, 0.1671, 0.5541], ["Si", 0.3345, 0.5005, 0.555], ["Si", 0.4995, 0.833, 0.5558], ["Si", 0.4998, 0.3332, 0.5543], ["Si", 0.666, 0.6669, 0.5553], ["Si", 0.8329, 0.0005, 0.555], ["Si", 0.6669, 0.1661, 0.555], ["Si", 0.8336, 0.5002, 0.5542], ["Si", 0.0001, 0.8334, 0.5545], ["Si", 0.0005, 0.3334, 0.5547], ["C", 0.1667, 0.5, 0.5408], ["C", 0.3333, 0.8333, 0.5408], ["C", 0.1667, 1.0, 0.5408], ["C", 0.3333, 0.3333, 0.5408], ["C", 0.5, 0.6667, 0.5408], ["C", 0.5, 0.1667, 0.5408], ["C", 0.6667, 0.5, 0.5408], ["C", 0.8333, 0.8333, 0.5408], ["C", 0.6667, 1.0, 0.5408], ["C", 0.8333, 0.3333, 0.5408], ["C", 0.0, 0.6667, 0.5408], ["C", 0.0, 0.1667, 0.5408], ["Si", 0.1667, 0.5, 0.4986], ["Si", 0.3333, 0.8333, 0.4986], ["Si", 0.1667, 1.0, 0.4986], ["Si", 0.3333, 0.3333, 0.4986], ["Si", 0.5, 0.6667, 0.4986], ["Si", 0.5, 0.1667, 0.4986], ["Si", 0.6667, 0.5, 0.4986], ["Si", 0.8333, 0.8333, 0.4986], ["Si", 0.6667, 1.0, 0.4986], ["Si", 0.8333, 0.3333, 0.4986], ["Si", 0.0, 0.6667, 0.4986], ["Si", 0.0, 0.1667, 0.4986], ["C", 0.1667, 0.6667, 0.4846], ["C", 0.3333, 0.0, 0.4846], ["C", 0.1667, 0.1667, 0.4846], ["C", 0.3333, 0.5, 0.4846], ["C", 0.5, 0.8333, 0.4846], ["C", 0.5, 0.3333, 0.4846], ["C", 0.6667, 0.6667, 0.4846], ["C", 0.8333, 0.0, 0.4846], ["C", 0.6667, 0.1667, 0.4846], ["C", 0.8333, 0.5, 0.4846], ["C", 0.0, 0.8333, 0.4846], ["C", 0.0, 0.3333, 0.4846], ["Si", 0.1667, 0.6667, 0.4425], ["Si", 0.3333, 0.0, 0.4425], ["Si", 0.1667, 0.1667, 0.4425], ["Si", 0.3333, 0.5, 0.4425], ["Si", 0.5, 0.8333, 0.4425], ["Si", 0.5, 0.3333, 0.4425], ["Si", 0.6667, 0.6667, 0.4425], ["Si", 0.8333, 0.0, 0.4425], ["Si", 0.6667, 0.1667, 0.4425], ["Si", 0.8333, 0.5, 0.4425], ["Si", 0.0, 0.8333, 0.4425], ["Si", 0.0, 0.3333, 0.4425], ["C", 1.0, 0.5, 0.4286], ["C", 0.1667, 0.8333, 0.4286], ["C", 0.0, 0.0, 0.4286], ["C", 0.1667, 0.3333, 0.4286], ["C", 0.3333, 0.6667, 0.4286], ["C", 0.3333, 0.1667, 0.4286], ["C", 0.5, 0.5, 0.4286], ["C", 0.6667, 0.8333, 0.4286], ["C", 0.5, 1.0, 0.4286], ["C", 0.6667, 0.3333, 0.4286], ["C", 0.8333, 0.6667, 0.4286], ["C", 0.8333, 0.1667, 0.4286], ["Si", 1.0, 0.5, 0.3864], ["Si", 0.1667, 0.8333, 0.3864], ["Si", 0.0, 0.0, 0.3864], ["Si", 0.1667, 0.3333, 0.3864], ["Si", 0.3333, 0.6667, 0.3864], ["Si", 0.3333, 0.1667, 0.3864], ["Si", 0.5, 0.5, 0.3864], ["Si", 0.6667, 0.8333, 0.3864], ["Si", 0.5, 1.0, 0.3864], ["Si", 0.6667, 0.3333, 0.3864], ["Si", 0.8333, 0.6667, 0.3864], ["Si", 0.8333, 0.1667, 0.3864], ["C", 0.1667, 0.6667, 0.3723], ["C", 0.3333, 0.0, 0.3723], ["C", 0.1667, 0.1667, 0.3723], ["C", 0.3333, 0.5, 0.3723], ["C", 0.5, 0.8333, 0.3723], ["C", 0.5, 0.3333, 0.3723], ["C", 0.6667, 0.6667, 0.3723], ["C", 0.8333, 0.0, 0.3723], ["C", 0.6667, 0.1667, 0.3723], ["C", 0.8333, 0.5, 0.3723], ["C", 0.0, 0.8333, 0.3723], ["C", 0.0, 0.3333, 0.3723], ["H", 0.1667, 0.6667, 0.3485], ["H", 0.3333, 0.0, 0.3485], ["H", 0.1667, 0.1667, 0.3485], ["H", 0.3333, 0.5, 0.3485], ["H", 0.5, 0.8333, 0.3485], ["H", 0.5, 0.3333, 0.3485], ["H", 0.6667, 0.6667, 0.3485], ["H", 0.8333, 0.0, 0.3485], ["H", 0.6667, 0.1667, 0.3485], ["H", 0.8333, 0.5, 0.3485], ["H", 0.0, 0.8333, 0.3485], ["H", 0.0, 0.3333, 0.3485], ["Si", 0.0039, 0.4994, 0.0008], ["Si", 0.159, 0.8252, 0.9974], ["Si", 0.997, 0.9999, 0.0019], ["Si", 0.1658, 0.3305, 0.0038], ["Si", 0.3304, 0.6644, 0.0012], ["Si", 0.3292, 0.1628, 0.9971], ["Si", 0.4964, 0.4991, 0.9976], ["Si", 0.6678, 0.8332, 0.0009], ["Si", 0.5047, 0.9997, 0.9989], ["Si", 0.6634, 0.3281, 0.9988], ["Si", 0.8322, 0.6683, 0.9994], ["Si", 0.8345, 0.1652, 0.0019], ["C", 0.1654, 0.6673, 0.0148], ["C", 0.3312, 0.9956, 0.0108], ["C", 0.167, 0.164, 0.0145], ["C", 0.3334, 0.4988, 0.0147], ["C", 0.4993, 0.8318, 0.0135], ["C", 0.4971, 0.3313, 0.0119], ["C", 0.6645, 0.6634, 0.0133], ["C", 0.8316, 0.9986, 0.0159], ["C", 0.6672, 0.1663, 0.0144], ["C", 0.8327, 0.4989, 0.0117], ["C", 0.999, 0.8325, 0.0137], ["C", 0.9996, 0.3327, 0.0157], ["Si", 0.1665, 0.6674, 0.0562], ["Si", 0.3325, 0.9988, 0.0547], ["Si", 0.1673, 0.166, 0.0564], ["Si", 0.334, 0.4999, 0.0564], ["Si", 0.4998, 0.8333, 0.0558], ["Si", 0.499, 0.3328, 0.0549], ["Si", 0.6661, 0.6655, 0.0556], ["Si", 0.8327, 0.9996, 0.0569], ["Si", 0.6665, 0.1665, 0.0561], ["Si", 0.833, 0.4998, 0.0553], ["Si", 0.0, 0.833, 0.0559], ["Si", 0.9997, 0.3335, 0.0569], ["C", 0.1667, 0.5, 0.07], ["C", 0.3333, 0.8333, 0.07], ["C", 0.1667, 1.0, 0.07], ["C", 0.3333, 0.3333, 0.07], ["C", 0.5, 0.6667, 0.07], ["C", 0.5, 0.1667, 0.07], ["C", 0.6667, 0.5, 0.07], ["C", 0.8333, 0.8333, 0.07], ["C", 0.6667, 1.0, 0.07], ["C", 0.8333, 0.3333, 0.07], ["C", 0.0, 0.6667, 0.07], ["C", 0.0, 0.1667, 0.07], ["Si", 0.1667, 0.5, 0.1123], ["Si", 0.3333, 0.8333, 0.1123], ["Si", 0.1667, 1.0, 0.1123], ["Si", 0.3333, 0.3333, 0.1123], ["Si", 0.5, 0.6667, 0.1123], ["Si", 0.5, 0.1667, 0.1123], ["Si", 0.6667, 0.5, 0.1123], ["Si", 0.8333, 0.8333, 0.1123], ["Si", 0.6667, 1.0, 0.1123], ["Si", 0.8333, 0.3333, 0.1123], ["Si", 0.0, 0.6667, 0.1123], ["Si", 0.0, 0.1667, 0.1123], ["C", 0.1667, 0.6667, 0.1263], ["C", 0.3333, 0.0, 0.1263], ["C", 0.1667, 0.1667, 0.1263], ["C", 0.3333, 0.5, 0.1263], ["C", 0.5, 0.8333, 0.1263], ["C", 0.5, 0.3333, 0.1263], ["C", 0.6667, 0.6667, 0.1263], ["C", 0.8333, 0.0, 0.1263], ["C", 0.6667, 0.1667, 0.1263], ["C", 0.8333, 0.5, 0.1263], ["C", 0.0, 0.8333, 0.1263], ["C", 0.0, 0.3333, 0.1263], ["Si", 0.1667, 0.6667, 0.1684], ["Si", 0.3333, 0.0, 0.1684], ["Si", 0.1667, 0.1667, 0.1684], ["Si", 0.3333, 0.5, 0.1684], ["Si", 0.5, 0.8333, 0.1684], ["Si", 0.5, 0.3333, 0.1684], ["Si", 0.6667, 0.6667, 0.1684], ["Si", 0.8333, 0.0, 0.1684], ["Si", 0.6667, 0.1667, 0.1684], ["Si", 0.8333, 0.5, 0.1684], ["Si", 0.0, 0.8333, 0.1684], ["Si", 0.0, 0.3333, 0.1684], ["C", 1.0, 0.5, 0.1823], ["C", 0.1667, 0.8333, 0.1823], ["C", 0.0, 0.0, 0.1823], ["C", 0.1667, 0.3333, 0.1823], ["C", 0.3333, 0.6667, 0.1823], ["C", 0.3333, 0.1667, 0.1823], ["C", 0.5, 0.5, 0.1823], ["C", 0.6667, 0.8333, 0.1823], ["C", 0.5, 1.0, 0.1823], ["C", 0.6667, 0.3333, 0.1823], ["C", 0.8333, 0.6667, 0.1823], ["C", 0.8333, 0.1667, 0.1823], ["Si", 1.0, 0.5, 0.2245], ["Si", 0.1667, 0.8333, 0.2245], ["Si", 0.0, 0.0, 0.2245], ["Si", 0.1667, 0.3333, 0.2245], ["Si", 0.3333, 0.6667, 0.2245], ["Si", 0.3333, 0.1667, 0.2245], ["Si", 0.5, 0.5, 0.2245], ["Si", 0.6667, 0.8333, 0.2245], ["Si", 0.5, 1.0, 0.2245], ["Si", 0.6667, 0.3333, 0.2245], ["Si", 0.8333, 0.6667, 0.2245], ["Si", 0.8333, 0.1667, 0.2245], ["C", 0.1667, 0.6667, 0.2386], ["C", 0.3333, 0.0, 0.2386], ["C", 0.1667, 0.1667, 0.2386], ["C", 0.3333, 0.5, 0.2386], ["C", 0.5, 0.8333, 0.2386], ["C", 0.5, 0.3333, 0.2386], ["C", 0.6667, 0.6667, 0.2386], ["C", 0.8333, 0.0, 0.2386], ["C", 0.6667, 0.1667, 0.2386], ["C", 0.8333, 0.5, 0.2386], ["C", 0.0, 0.8333, 0.2386], ["C", 0.0, 0.3333, 0.2386], ["H", 0.1667, 0.6667, 0.2624], ["H", 0.3333, 0.0, 0.2624], ["H", 0.1667, 0.1667, 0.2624], ["H", 0.3333, 0.5, 0.2624], ["H", 0.5, 0.8333, 0.2624], ["H", 0.5, 0.3333, 0.2624], ["H", 0.6667, 0.6667, 0.2624], ["H", 0.8333, 0.0, 0.2624], ["H", 0.6667, 0.1667, 0.2624], ["H", 0.8333, 0.5, 0.2624], ["H", 0.0, 0.8333, 0.2624], ["H", 0.0, 0.3333, 0.2624], ["Ge", 0.8919, 0.3779, 0.9089], ["O", 0.8365, 0.6565, 0.6456], ["O", 0.7712, 0.928, 0.8177], ["O", 0.3221, 0.1631, 0.6454], ["O", 0.6819, 0.4849, 0.8059], ["Ge", 0.3243, 0.4322, 0.7386], ["O", 0.1267, 0.1708, 0.9195], ["O", 0.1314, 0.7997, 0.9606], ["O", 0.1546, 0.7942, 0.8344], ["Ge", 0.5658, 0.3746, 0.6695], ["O", 0.8594, 0.0019, 0.9189], ["O", 0.1765, 0.0598, 0.6996], ["O", 0.371, 0.501, 0.7014], ["O", 0.4756, 0.5696, 0.8739], ["Ta", 0.7481, 0.9348, 0.6884], ["O", 0.7334, 0.2128, 0.9108], ["O", 0.4053, 0.434, 0.8067], ["O", 0.4756, 0.4178, 0.7488], ["O", 0.1638, 0.2707, 0.7373], ["O", 0.8742, 0.8418, 0.6929], ["O", 0.0188, 0.9939, 0.754], ["O", 0.8064, 0.3223, 0.6993], ["O", 0.6697, 0.3361, 0.6451], ["Ge", 0.8472, 0.5016, 0.7936], ["O", 0.01, 0.2103, 0.8061], ["O", 0.2035, 0.022, 0.8938], ["O", 0.4513, 0.1016, 0.9158], ["O", 0.25, 0.9226, 0.7772], ["Ta", 0.3987, 0.9541, 0.7504], ["Ge", 0.9316, 0.3433, 0.6717], ["Ta", 0.9299, 0.024, 0.7909], ["Ge", 0.3187, 0.1519, 0.9209], ["O", 0.5344, 0.0091, 0.963], ["Ge", 0.7924, 0.824, 0.939], ["O", 0.02, 0.3382, 0.9244], ["Ta", 0.4713, 0.5226, 0.9171], ["O", 0.4856, 0.5039, 0.9612], ["O", 0.6448, 0.688, 0.774], ["Ge", 0.7853, 0.989, 0.8544], ["O", 0.3145, 0.6477, 0.9653], ["Ge", 0.4715, 0.7139, 0.858], ["O", 0.4975, 0.2224, 0.6924], ["Ge", 0.8161, 0.4653, 0.7197], ["O", 0.2931, 0.5194, 0.9177], ["O", 0.4799, 0.0062, 0.6476], ["Ge", 0.0306, 0.0048, 0.8983], ["O", 0.1838, 0.3389, 0.6468], ["Ge", 0.5983, 0.1592, 0.9388], ["O", 0.025, 0.9337, 0.809], ["Ge", 0.0641, 0.0975, 0.7225], ["Ge", 0.9911, 0.6989, 0.9338], ["O", 0.4284, 0.335, 0.9092], ["O", 0.7629, 0.4531, 0.755], ["O", 0.9346, 0.5222, 0.8318], ["O", 0.0931, 0.7086, 0.8988], ["Ge", 0.1752, 0.487, 0.9477], ["Ge", 0.9836, 0.1584, 0.9439], ["O", 0.0287, 0.5052, 0.9644], ["Ge", 0.2541, 0.4854, 0.6726], ["O", 0.8635, 0.5162, 0.9221], ["O", 0.9817, 0.4873, 0.6464], ["Ge", 0.5593, 0.5009, 0.7832], ["Ta", 0.1178, 0.6475, 0.8623], ["O", 0.8245, 0.1703, 0.8513], ["O", 0.5021, 0.4733, 0.6487], ["O", 0.6147, 0.8819, 0.8699], ["O", 0.6909, 0.5091, 0.6956], ["O", 0.9596, 0.6302, 0.7048], ["O", 0.3083, 0.7019, 0.8697], ["O", 0.9923, 0.4326, 0.8739], ["O", 0.6603, 0.6881, 0.9166], ["O", 0.7778, 0.9904, 0.7622], ["O", 0.6545, 0.311, 0.9624], ["O", 0.2897, 0.5365, 0.7647], ["O", 0.4457, 0.7052, 0.8188], ["O", 0.0921, 0.4243, 0.6925], ["O", 0.3139, 0.1557, 0.961], ["O", 0.631, 0.7974, 0.7165], ["O", 0.8527, 0.1859, 0.6486], ["O", 0.9251, 0.0993, 0.7015], ["Ge", 0.5016, 0.0603, 0.6849], ["O", 0.0115, 0.0135, 0.6456], ["O", 0.9854, 0.6712, 0.78], ["Ge", 0.6282, 0.8224, 0.7559], ["O", 0.8398, 0.6894, 0.9621], ["O", 0.4704, 0.8297, 0.7605], ["O", 0.3625, 0.9364, 0.7078], ["Ge", 0.855, 0.6808, 0.6833], ["Ge", 0.164, 0.0206, 0.6624], ["O", 0.1599, 0.8619, 0.6486], ["O", 0.8473, 0.168, 0.9656], ["O", 0.6817, 0.852, 0.6494], ["Ge", 0.3187, 0.5359, 0.8039], ["O", 0.8553, 0.3368, 0.7945], ["O", 0.6779, 0.8392, 0.965], ["O", 0.539, 0.1293, 0.7547], ["O", 0.6489, 0.0391, 0.6933], ["O", 0.9461, 0.9917, 0.8643], ["Ge", 0.0998, 0.8276, 0.8001], ["O", 0.1556, 0.3259, 0.9667], ["Ta", 0.9533, 0.3379, 0.8293], ["O", 0.9861, 0.0077, 0.9657], ["O", 0.9445, 0.8264, 0.9171], ["O", 0.3275, 0.6422, 0.6499], ["O", 0.1623, 0.4842, 0.8255]]}, "definitions": "The barrier for holes is the channel's valence edge less the insulator's, and that for electrons is the insulator's conduction edge less the channel's. By our own rule, the glass's valence edge passes over one filled level for every 20 anions, which in oxides usually puts it 0.2 to 0.7 eV under the highest, and with nitrogen can put it further. Its conduction edge passes over up to as many empty levels that are spread over fewer than ten atoms.", "run_times": ["r²SCAN and HSE06 on the channel's crystal (8 atoms): 8 s on 16 vCPUs (Intel Xeon).", "melt, quench and vibrations of the glass with PET-MAD, 6 runs (124 atoms): 3,157 to 3,277 s each on 4 vCPUs (AMD EPYC).", "r²SCAN relaxation of the glass in the DFT code, 6 runs (124 atoms): 224 to 612 s each on 16 vCPUs (AMD EPYC).", "levels of the glass in the DFT code, once with HSE06 and twice with dielectric-dependent PBE0, 6 runs (124 atoms): 519 to 824 s each on 16 vCPUs (AMD EPYC).", "melt and quench of the insulator on the channel with PET-MAD, 10 runs (273 atoms): 649 to 1,565 s each on 16 vCPUs (AMD EPYC, Intel Xeon).", "r²SCAN relaxation of the stack in the DFT code, 10 runs (369 atoms): 189 to 391 s each on 16 vCPUs (AMD EPYC, Intel Xeon)."]}